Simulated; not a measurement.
{"formula": "K4CuNp3O12", "space_group": "I4/mmm", "property": "relaxed structure and formation energy", "method": {"name": "r²SCAN", "program": "dft", "known_error": "On compounds of Pa to Cm in our tests, with or without rVV10, it missed over 50 measured formation enthalpies by 0.07 to 0.08 eV per atom and 147 volumes by 2.2% on average."}, "notes": ["A learned potential took the relaxation's first steps, and DFT finished it. No distortion of lower symmetry was looked for, except any that an order of spins or orbitals brings, so the crystal may be unstable against one.", "The values with spin–orbit coupling rest on a further run, with no atom moved and the spins started along c. All the others leave it out. With Pa to Cm we haven't tested the coupling's effect on the formation energy against measurement, and it can differ much between functionals and between programs.", "The hull is built from a list of measured and predicted phases of these elements, in the same method. Most of those were relaxed by a learned potential and then loosely by DFT, which in a few left the potential's cell as it was.", "In our tests the cohesive energies of 22 transition metals missed by 0.4 eV per atom on average, and a compound carries its elements' errors in proportion.", "In our tests the cohesive energies of Th to Cm missed by up to 1 eV per atom.", "A label such as Np1 counts that element's sites, in the structure's order.", "The formation energy is relative to bcc K, fcc Cu, α-Np and O₂ molecules.", "Our list of phases has no other structure of this formula, so none was compared.", "A partly filled 5f shell has several states in r²SCAN, and a calculation can end in one that is up to 0.1 eV per atom above the lowest, with another gap and another ranking of the magnetic orders. An order of the 5f electrons can distort a crystal far more here than it really does: in our tests it strained a cubic one by 3.5%.", "The moments on neptunium are the spins alone, without the orbital moment, which opposes the spin and is usually as large or larger. The real moments on neptunium, and their order, may be quite different, or they may vanish.", "Neptunium has no stable isotope, so this crystal is radioactive.", "r²SCAN can choose the wrong magnetic order, or give one to a crystal that really has none."], "values": {"formation_energy_eV_per_atom": -2.572, "energy_above_hull_meV_per_atom": 50, "cohesive_energy_eV_per_atom": 5.3, "band_gap_eV": 0.69, "density_g_per_cm3": 6.32, "volume_Å3_per_atom": 14.76, "magnetic_order": "ferrimagnetic", "kind_of_order_is_decided_in_this_method": true, "net_moment_μB_per_formula_unit": 2.0, "formation_energy_with_spin_orbit_eV_per_atom": -2.61, "band_gap_with_spin_orbit_eV": 0.62, "dimensions_of_bonding": 3, "is_polar": false, "nearest_neighbours_Å": {"Np–O": 1.88, "Cu–O": 2.14, "K–O": 2.94}, "neighbours": {"K": "12 O (2 at 2.94, 2 at 2.95 and 8 at 2.98 Å) [KO₁₂ cuboctahedron]", "Cu": "6 O (4 at 2.14 and 2 at 2.40 Å) [CuO₆ octahedron, uneven bonds]", "Np1": "6 O (2 at 1.88 and 4 at 2.12 Å, the nearest two 180° apart) [NpO₆ octahedron, uneven bonds]", "Np2": "6 O (2 at 2.01, 2 at 2.03 and 2 at 2.14 Å) [NpO₆ octahedron]", "O1 and O4": "2 Np at 2.03 to 2.14 Å (180° apart) and 4 K at 2.94 to 2.98 Å", "O2": "1 Np at 1.88 Å, 1 Cu at 2.40 Å and 4 K at 2.95 Å", "O3": "1 Np at 2.01 Å, 1 Cu at 2.14 Å and 4 K at 2.98 Å"}, "shortest_distances_of_other_pairs_Å": {"K–Cu": 3.63, "K–Np": 3.63}, "lowest_mixture_of_other_formulas": [{"formula": "K2Np2O7", "space_group": "Imma", "share_of_atoms": 0.55, "formation_energy_eV_per_atom": -2.895, "structure_is_from": "Alexandria"}, {"formula": "K2NpO4", "space_group": "I4/mmm", "share_of_atoms": 0.35, "formation_energy_eV_per_atom": -2.722, "structure_is_from": "the Materials Project"}, {"formula": "CuO", "space_group": "C2/c", "share_of_atoms": 0.1, "formation_energy_eV_per_atom": -0.771, "structure_is_from": "the Materials Project"}], "energy_above_that_mixture_meV_per_atom": 50}, "structure": {"cell": {"a": 8.303, "c": 8.562}, "sites": [["K", "8f", 0.25, 0.25, 0.25], ["Cu", "2a", 0, 0, 0], ["Np", "2b", 0, 0, 0.5], ["Np", "4c", 0, 0.5, 0], ["O", "4d", 0, 0.5, 0.25], ["O", "4e", 0, 0, 0.2806], ["O", "8i", 0.2576, 0, 0], ["O", "8j", 0.2446, 0.5, 0]], "relaxed_in": "r²SCAN", "before_relaxation": {"source": "a calculated one from the Alexandria database", "space_group": "Im-3m", "cell": {"a": 8.527}, "sites": [["K", "8c", 0.25, 0.25, 0.25], ["Cu", "2a", 0, 0, 0], ["Np", "6b", 0, 0.5, 0.5], ["O", "12d", 0.25, 0, 0.5], ["O", "12e", 0.2733, 0, 0]]}}, "notes_on_the_results": {"notes": ["The crystal's relaxation began in space group Im-3m with 20 atoms in the primitive cell, and didn't keep that symmetry.", "Through its 6 O, Cu shares corners with 6 Np. Through its 6 O, each Np shares corners with 2 Cu and 4 Np (Np–O–Np 180°). That count leaves out K.", "Whether the band gap is direct is left open, since the calculated cell is nearly 4 copies of a smaller one, whose bands it folds together. r²SCAN puts the filled 5f levels of neptunium too high and the empty ones too low, so the real gap may be much wider than r²SCAN's, as it was by 1.5 to 2 eV in our tests of three dioxides.", "Spin–orbit coupling changes the gap by at most a third, and on average narrows the direct gaps by under a third of the least one, so the bands are taken not to be inverted by it."]}, "run_times": {"relaxation_and_ground_state": ["The learned potential PET-OMat, first guess at the structure, which DFT may not use (20 atoms): 7 s on 4 vCPUs (Intel Xeon).", "r²SCAN single point, 5 runs (20 atoms): from 24 s (5×5×5 k-mesh, light settings) to 51 s (108 k-points, spin-polarised, light settings) on 4 vCPUs (Intel Xeon), summing to 3.3 min.", "r²SCAN single point, 21 runs (spin-polarised): from 14 s (20 atoms, 5×5×5 k-mesh, light settings) to 3.5 min (40 atoms, 54 k-points, light settings) on 16 vCPUs (Intel Xeon), summing to 15 min.", "r²SCAN relaxation, 4 runs (spin-polarised): from 70 s (20 atoms, 5×5×5 k-mesh, 6 steps) to 8.6 min (40 atoms, 5×5×5 k-mesh, 9 steps) on 16 vCPUs (Intel Xeon), summing to 13 min.", "r²SCAN single point with band energies, 3 runs (20 atoms, spin-polarised): from 21 s (45 k-points, bands at 14 k-points) to 86 s (6×6×6 k-mesh, bands at 59 k-points) on 16 vCPUs (Intel Xeon), summing to 2.5 min.", "r²SCAN+SOC single point with band energies, 2 runs (20 atoms, 45 k-points): 2.7 min (bands at 14 k-points) and 6.4 min (with a search for the band edges over many further k-points) on 16 vCPUs (Intel Xeon).", "Together these used 11 vCPU-hours."]}}